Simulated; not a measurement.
{"formula": "BiSAt", "space_group": "P2_1/m", "property": "refractive index and optical absorption", "method": {"name": "r²SCAN with spin–orbit coupling, by independent particles, with the shift that would give HSE06's gap without the coupling, and without excitons, local fields or phonons", "program": "dft", "known_error": "In our tests it missed 15 measured gaps of compounds of Tl, Pb or Bi by 0.4 eV on average, mostly too low, and eight refractive indices were 4% too high."}, "notes": ["Each transition is smeared by 0.1 eV, which limits how well an onset is placed.", "Local fields would lower the index and the absorption most for light polarised perpendicular to its layers. In our tests on four layered semiconductors, that index less the one within the layers was 0.2 to 0.6 too high, so a large birefringence may be half the real one, and a small one many times too small or of the wrong sign.", "The remaining notes are on the crystal's structure and ground state.", "Nearly all the compounds of At from which the hull is built are copies of like elements' compounds, so a missing competing phase is likelier than usual.", "Spin–orbit coupling, left out unless a result names it, is strong in At. In our r²SCAN tests it raised four astatides' formation energies by 0.2 eV per At atom, lowered KAtF₄'s by as much, and narrowed the astatides' gaps by up to 0.9 eV.", "The ground state's two gaps alone don't show whether spin–orbit coupling has inverted the bands.", "Without spin–orbit coupling, the gap in r²SCAN+rVV10 of a compound of Pb, Bi or Po can be far wider than the real one, as it is in PbTe and Bi₂Te₃.", "With spin–orbit coupling a gap in r²SCAN+rVV10 is usually too narrow, unless the bands are inverted, so it needn't be nearer the real one than the gap without."], "caution": "Some of these results are doubtful; see the notes after them.", "structure": {"cell": {"a": 7.373, "b": 4.192, "c": 7.06, "beta": 95.75}, "sites": [["Bi", "2e", 0.2211, 0.25, 0.0113], ["S", "2e", 0.9058, 0.25, 0.7892], ["At", "2e", 0.6223, 0.25, 0.2951]], "relaxed_in": "r²SCAN+rVV10", "starting_structure": "a guess, made by putting other elements into another crystal's structure, with its cell estimated from like compounds, by learned potentials and a fit to DFT's volumes"}, "values": {"refractive_index_at_long_wavelengths": 3.55, "electronic_permittivity": 12.6, "refractive_index_at_589_nm": 3.55, "refractive_index_at_589_nm_by_polarisation": {"at 17° from a": 3.47, "along b": 3.61, "at 22° from c": 3.61}, "birefringence_at_long_wavelengths": 0.732, "birefringence_at_589_nm": 0.141, "abbe_number": null, "onset_of_direct_absorption_at_1_per_μm_eV": 0.8, "onset_above_band_gap_eV": 0.32, "onset_of_direct_absorption_at_10_per_μm_eV": 1.19, "direct_absorption_at_589_nm_per_μm": 22, "efficiency_of_an_ideal_solar_cell_0.5_μm_thick_by_direct_absorption_percent": 11.1}, "ground_state": {"method": "r²SCAN+rVV10", "program": "dft", "energy_above_hull_meV_per_atom": 25, "magnetic_order": "none"}, "notes_on_the_results": {"notes": ["Every transition is moved up by 0.26 eV, which without the coupling would make the least direct gap 2.01 eV, as in HSE06. The coupling narrows r²SCAN's least direct gap by 1.27 eV, to 0.48 eV, which the shift makes 0.74 eV. It narrows r²SCAN's band gap by 1.40 eV, and the same change turns the 1.88 eV in HSE06 into 0.48 eV.", "Some polarisation reaches 1 per μm at 0.74 eV, and at 1.01 eV all of them do, a spread of 0.27 eV. The first polarisation lies along b and the last at 23° from c, 90° apart.", "Up to 8 eV, the mean ε₂, smoothed by 0.1 eV, has peaks of 7.9 at 1.4 eV and 13 at 3.0 eV.", "Light of 589 nm lies above the direct gap, so the index there is the real part of a complex one, which we haven't tested and which can change fast with the wavelength. The mean index rises by 0.1339 from 656 to 486 nm, for an Abbe number of 19.1, which doesn't count, since the crystal absorbs at or near those wavelengths.", "Sunlight (AM1.5G) offers 66.8 mA/cm² above the band gap of 0.48 eV, of which a film 500 nm thick on a mirror, with no reflection at its front, absorbs 55.6 by direct transitions. With only the radiative loss of a perfect absorber with that gap, a film's efficiency would be 11.1%.", "Without the coupling, by the same functional and shift, absorption would reach 1 per μm at 2.07 eV, which is 0.19 eV above its band gap of 1.88 eV; the spread between polarisations would be 0.36 eV; at 589 nm the absorption would be 1.0 per μm and the index 3.70; a film's efficiency would be 19.2%.", "HSE06's own gap with the coupling is 0.34 eV, where this spectrum takes 0.48.", "The remaining notes are on the crystal's structure and ground state.", "The crystal lies 25 meV per atom above another structure of this formula, one built by analogy with a form of BiSI, in space group Pnma."]}, "run_times": {"this_property": ["r²SCAN single point, 2 runs (6 atoms): 8 s (48 k-points) and 26 s (180 k-points) on 4 vCPUs (Intel Xeon).", "r²SCAN single point with band energies, 3 runs (6 atoms, 48 k-points): from 9 s (bands at 15 k-points) to 34 s (bands at 115 k-points) on 4 vCPUs (Intel Xeon), summing to 54 s.", "HSE06 single point with band energies (6 atoms, 48 k-points, bands at 4 k-points): 12 s on 16 vCPUs (AMD EPYC).", "r²SCAN+SOC single point with band energies (6 atoms, 48 k-points, with a search for the band edges over many further k-points): 2.5 min on 16 vCPUs (Intel Xeon).", "r²SCAN+SOC single point with independent-particle optics (6 atoms, 252 k-points, 2,016-point k-mesh for the optics, 76 empty bands): 42 min on 16 vCPUs (Intel Xeon).", "r²SCAN single point with independent-particle optics (6 atoms, 252 k-points, 2,016-point k-mesh for the optics, 38 empty bands): 2.5 min on 16 vCPUs (Intel Xeon).", "r²SCAN single point with independent-particle optics (6 atoms, 72 k-points, 38 empty bands, k·p interpolation between the k-points): 3.6 min on 4 vCPUs (Intel Xeon).", "Together these used 13 vCPU-hours."]}}